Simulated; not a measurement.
{"formula": "Tl2Ba2AgO6", "space_group": "C2/m", "property": "electric field gradients and quadrupole couplings", "method": {"name": "r²SCAN", "program": "dft", "known_error": "In our tests on 74 crystals, 83 quadrupole couplings of various elements lay typically 10% from the measured ones, and within 25% four times in five, though small ones can be far off."}, "notes": ["The gradients are for atoms at rest. Vzz is the tensor's principal value of largest size. A coupling is the size of eQVzz/h, for the isotope's tabulated quadrupole moment Q (Stone, IAEA, INDC(NDS)-0833, 2021). A site's number counts its element's sites in the structure's order.", "Spin–orbit coupling is left out, which can move the gradients at and beside Tl. In our tests it moved some heavy elements' by next to nothing, and Bi's in Bi₂Se₃ by over half.", "We haven't compared a gradient at Tl with measurement, so the known error doesn't cover it."], "caution": "Some of these results are doubtful; see the notes after them.", "values": {"sites": {"Tl": {"Vzz_1e21_V_per_m2": -75.0, "asymmetry": 0.14}, "Ag": {"Vzz_1e21_V_per_m2": 8.21, "asymmetry": 0.1}, "Ba": {"Vzz_1e21_V_per_m2": -2.59, "asymmetry": 0.59, "isotope": "137Ba", "quadrupole_coupling_size_MHz": 14.8, "highest_NQR_line_MHz": 7.81}, "O1": {"Vzz_1e21_V_per_m2": 14.4, "asymmetry": 0.17, "Vzz_axis": "towards a neighbouring Ag", "isotope": "17O", "quadrupole_coupling_size_MHz": 8.92, "highest_NQR_line_MHz": 2.66}, "O2": {"Vzz_1e21_V_per_m2": 17.4, "asymmetry": 0.0, "Vzz_axis": "towards a neighbouring Tl", "isotope": "17O", "quadrupole_coupling_size_MHz": 10.8, "highest_NQR_line_MHz": 3.23}, "O3": {"Vzz_1e21_V_per_m2": 11.6, "asymmetry": 0.02, "Vzz_axis": "towards a neighbouring Tl", "isotope": "17O", "quadrupole_coupling_size_MHz": 7.19, "highest_NQR_line_MHz": 2.16}}}, "structure": {"cell": {"a": 5.824, "b": 5.739, "c": 11.805, "beta": 103.93}, "sites": [["Tl", "4i", 0.1781, 0, 0.4058], ["Ag", "2a", 0, 0, 0], ["Ba", "4i", 0.42, 0, 0.8358], ["O", "4e", 0.25, 0.25, 0], ["O", "4i", 0.12, 0, 0.2325], ["O", "4i", 0.2552, 0, 0.5832]], "relaxed_in": "r²SCAN", "starting_structure": "a calculated one, made by putting other elements into a structure from the Materials Project or the Crystallography Open Database and relaxing it with the learned potential PET-OMat"}, "ground_state": {"method": "r²SCAN", "program": "dft", "energy_above_hull_meV_per_atom": 55, "magnetic_order": "none"}, "notes_on_the_results": {"notes": ["By Löwdin's projections, O1's p orbital along the axis of Vzz holds 1.46 electrons, and the two across it 1.77 each on average; O2's p orbital along the axis of Vzz holds 1.36 electrons, and the two across it 1.77 each on average; O3's p orbital along the axis of Vzz holds 1.44 electrons, and the two across it 1.73 each on average. These counts move charge from anions to cations, so they compare only between sites with like neighbours, and to about 0.03 electron. In our tests such counts followed large changes of a gradient, but not always those of about 10%.", "At Tl, Ag and Ba, a coarser mesh of k-points may change the gradient by up to a quarter, or by 0.04 × 10²¹ V/m² where it is small.", "The remaining notes are on the crystal's structure and ground state.", "By the formula's charges, there are holes on its Ag or its anions, which r²SCAN may spread too far. So the real crystal may have moments or a gap, as most other salts with such holes do in our calculations."]}, "run_times": {"this_property": ["r²SCAN single point with electric field gradients, 2 runs (11 atoms): 15 s (540 k-points) and 25 s (1,080 k-points) on 16 vCPUs (Intel Xeon).", "r²SCAN single point (11 atoms, 540 k-points): 32 s on 16 vCPUs (Intel Xeon).", "Together these used 19 vCPU-minutes."]}}